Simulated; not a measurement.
{"formula": "ZrCuInGa", "space_group": "Pmmm", "property": "Bader charges", "method": {"name": "r²SCAN, with Bader's analysis of the density", "program": "our DFT code", "known_error": "In our tests on over 100 crystals, our DFT code's and VASP's mean charges of an element differed by 0.01 e in the median, and by about 0.3 e at most, in perchlorates, where our DFT code's match a calculation with all the electrons."}, "notes": ["A Bader charge is not an oxidation state: in a salt it's usually smaller, and in an alloy it also counts how the atoms share the space.", "Our own script averages the atoms' charges, and gives any maximum of the density on a bond between two like atoms of a non-metal or metalloid to those atoms.", "Electrons between the atoms, as in an electride, count as an atom's unless the density has a maximum there."], "values": {"mean_charges_e": {"Zr": 1.32, "Cu": -0.5, "In": -0.21, "Ga": -0.61}, "mean_basin_volumes_Å3": {"Zr": 15.2, "Cu": 16.3, "In": 20.3, "Ga": 18.9}}, "structure": {"cell": {"a": 3.996, "b": 4.088, "c": 4.327}, "sites": [["Zr", "1a", 0, 0, 0], ["Cu", "1d", 0.5, 0, 0.5], ["In", "1g", 0, 0.5, 0.5], ["Ga", "1f", 0.5, 0.5, 0]], "relaxed_in": "r²SCAN", "starting_structure": "a calculated one from the Alexandria database"}, "ground_state": {"method": "r²SCAN", "program": "our DFT code", "energy_above_hull_meV_per_atom": 61, "magnetic_order": "none"}, "run_times": {"this_property": ["Our DFT code, r²SCAN single point with Bader charges (4 atoms, 2,904 k-points): 31 s on 4 vCPUs (AMD EPYC)."]}}